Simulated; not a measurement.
{"formula": "SrLaZn10", "space_group": "Pmmm", "property": "surface energy and work function", "of": {"face": "(0 0 1)", "terminations": ["SrZn, with Zn at 1.55 Å beneath it as cut", "Zn, with 2 Zn at 0.86 Å beneath it as cut"]}, "method": {"name": "r²SCAN on a slab", "program": "dft", "known_error": "In our r²SCAN tests, work functions were 0.2 eV too low on average and up to 0.7 (37 faces of 16 crystals), and five elements' mean surface energies within 21% of measurement; compounds' are untested."}, "notes": ["The surface stress is rough: in our test on one face of a metal, it went from 0.8 to 1.9 N/m with the mesh and the thickness.", "The cut breaks 30.5 Sr–Zn (3.12 to 3.48 Å) and 21.8 Zn–Zn (2.61 to 3.10 Å) bonds per nm², for the two new faces together.", "The slab's two sides differ, so its energy and stress are their means, and any pair of numbers is in the order of the terminations.", "The slab is bare and stoichiometric. A learned potential (PET-OMat) chose its cut and starting positions, from which r²SCAN relaxed it, with its middle held. A reconstruction may have been missed, and no other thickness was tried."], "values": {"mean_surface_energy_J_per_m2": 0.94, "work_function_eV": [2.59, 4.11], "mean_tensile_surface_stress_averaged_over_directions_N_per_m": 1.1, "outer_atoms_move_out_from_slab_middle_A": [{"Sr": 0.09, "Zn": -0.17}, {"Zn": -0.18}]}, "structure": {"cell": {"a": 4.202, "b": 5.459, "c": 9.427}, "sites": [["Sr", "1a", 0, 0, 0], ["La", "1g", 0, 0.5, 0.5], ["Zn", "1d", 0.5, 0, 0.5], ["Zn", "1f", 0.5, 0.5, 0], ["Zn", "2q", 0, 0, 0.3311], ["Zn", "2r", 0, 0.5, 0.1643], ["Zn", "4v", 0.5, 0.2544, 0.2554]], "relaxed_in": "r²SCAN", "starting_structure": "a calculated one from the Alexandria database", "slab": {"atoms": 24, "thickness_A": 18.9, "surface_cell": {"a": 4.2, "b": 5.46, "gamma": 90.0}}}, "ground_state": {"method": "r²SCAN", "program": "dft", "energy_above_hull_meV_per_atom": 10, "magnetic_order": "none"}, "notes_on_the_results": {"notes": ["Another cut of this face gives 1.0 J/m²."]}, "run_times": {"this_property": ["The learned potential PET-OMat, first guess at the structure, which DFT may not use (12 atoms): 15 s on 4 vCPUs (AMD EPYC).", "The learned potential PET-OMat, screening and relaxations of candidate slabs, 3 runs (at most 112 atoms): from 59 s (1 face) to 4.7 min (13 faces) on 16 vCPUs (AMD EPYC), summing to 6.7 min.", "r²SCAN relaxation in a fixed cell, 6 runs (cell with vacuum): from 35 s (24 atoms, 36 k-points, 5 steps) to 97 s (36 atoms, 36 k-points, 7 steps) on 16 vCPUs (AMD EPYC), summing to 6.5 min.", "r²SCAN single point, 11 runs: from 17 s (12 atoms, 910 k-points) to 78 s (36 atoms, 65 k-points, cell with vacuum) on 16 vCPUs (AMD EPYC), summing to 7.7 min.", "Together these used 5.6 vCPU-hours.", "These runs were for 6 cuts of its faces together."]}}